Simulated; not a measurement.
{"formula": "Y6AgIn", "space_group": "I4/mmm", "property": "plasma frequency and Fermi velocity", "method": {"name": "r²SCAN", "program": "The DFT code and BoltzTraP2 26.3.1", "known_error": "In our tests on 28 metals, its plasma frequencies missed the measured ones by 13% in the median and were mostly too high, most of all in the magnets Fe and FeSn, at 1.7 and 2.6 times the measured."}, "notes": ["BoltzTraP2 interpolated the bands from 2052 irreducible k-points. The sums over the Fermi surface are at 300 K, without spin–orbit coupling. The plasma frequency is Drude's, unscreened. All electrons are taken to have one mean free path λ, which isn't calculated. Correlations that make electrons heavier are left out.", "These are the figures of the magnetic order that is given, and can change much with that order."], "caution": "The crystal's structure or ground state is in some doubt; see the notes after the results.", "structure": {"cell": {"a": 5.324, "c": 16.573}, "sites": [["Y", "4e", 0, 0, 0.2518], ["Y", "8g", 0, 0.5, 0.109], ["Ag", "2a", 0, 0, 0], ["In", "2b", 0, 0, 0.5]], "relaxed_in": "r²SCAN", "starting_structure": "a calculated one from the Alexandria database"}, "values": {"plasma_frequency_eV": 1.93, "rms_fermi_velocity_1e5_m_per_s": 2.71, "resistivity_times_mean_free_path_1e-16_ohm_m2": 39.6, "lowest_plasma_frequency_eV": 0.66, "highest_plasma_frequency_eV": 2.32, "resistivity_times_mean_free_path_along_best_axis_1e-16_ohm_m2": 27.7, "resistivity_times_mean_free_path_along_worst_axis_1e-16_ohm_m2": 283}, "ground_state": {"method": "r²SCAN", "program": "dft", "energy_above_hull_meV_per_atom": 41, "magnetic_order": "antiferromagnetic"}, "notes_on_the_results": {"notes": ["The plasma frequency is 2.32 eV in the ab plane and 0.66 along c, with a root mean square of 1.93. On their own k-mesh, these sums have 0.57 states per eV and atom at the Fermi level.", "The resistivity times λ is 27.7 × 10⁻¹⁶ Ω m² in the ab plane and 283 along c, with a harmonic mean of 39.6.", "The remaining notes are on the crystal's structure and ground state.", "DFT often gives a metal weak moments that the real one lacks, so this one's may not be real."]}, "run_times": {"this_property": ["r²SCAN single point with band energies, 15 runs (16 atoms, 196 k-points, spin-polarised): from 24 s (bands at 26 k-points) to 92 s (bands at 320 k-points) on 16 vCPUs (AMD EPYC), summing to 16 min.", "BoltzTraP2, band interpolation and Boltzmann transport, 6 runs (16 atoms): from 4 s (26 bands, 26 irreducible k-points) to 52 s (26 bands, 2,052 irreducible k-points) on 4 vCPUs (AMD EPYC), summing to 87 s.", "Together these used 4.4 vCPU-hours."]}}